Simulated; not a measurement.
{"formula": "SrYb2O4", "space_group": "Pnma", "property": "magnetic ordering temperature, exchange couplings and magnons", "method": {"name": "r²SCAN fit to collinear orders' energies, with a classical Monte Carlo", "program": "The DFT code and UppASD 6.0.2", "known_error": "Our tests had too few crystals with such spins to give its error."}, "notes": ["These values belong to the calculated collinear order, which may well not be the real one, and another order would have others.", "The couplings are from the energies of collinear orders, with the relaxed crystal held. 24 runs were made, in cells of up to 56 atoms. The k-meshes have 24 to 60 points.", "The Curie–Weiss temperature is much rougher than an ordering temperature, and can have the wrong sign where couplings compete.", "With the same couplings, quantum spins S would have mean-field and Curie–Weiss temperatures (S + 1)/S times as large as these classical ones.", "An element's sites are numbered as they come in the structure.", "The remaining notes are on the crystal's structure and ground state.", "r²SCAN binds trivalent Yb too weakly, by about 0.6 eV for each Yb atom beyond its usual error, and divalent YbCl₂ by 0.4, in our tests against measurement. It also puts Yb's filled 4f levels too high, which narrows the gap of a compound of divalent Yb or closes it.", "The ground state's band edges weren't searched for again with spin–orbit coupling, so its gap with that may be too wide. The ground state's two gaps alone don't show whether spin–orbit coupling has inverted the bands.", "Beside the open 4f shell of trivalent Ce, Eu or Yb, the gap in r²SCAN usually opens at the 4f levels, and was 4 to 8 times too narrow in our tests on five oxides.", "With spin–orbit coupling a gap in r²SCAN is usually too narrow, unless the bands are inverted, so it needn't be nearer the real one than the gap without.", "r²SCAN can choose the wrong magnetic order, or give one to a crystal that really has none."], "caution": "The crystal's structure or ground state is in some doubt; see the notes after the results.", "structure": {"cell": {"a": 9.946, "b": 3.354, "c": 11.777}, "sites": [["Sr", "4c", 0.2464, 0.25, 0.1509], ["Yb", "4c", 0.074, 0.25, 0.3877], ["Yb", "4c", 0.079, 0.25, 0.8912], ["O", "4c", 0.0751, 0.25, 0.5757], ["O", "4c", 0.2909, 0.25, 0.8269], ["O", "4c", 0.3771, 0.25, 0.5196], ["O", "4c", 0.4802, 0.25, 0.2834]], "relaxed_in": "r²SCAN", "starting_structure": "a measured one from the Crystallography Open Database"}, "values": {"curie_temperature_K": null}, "measured": ["The measured magnetic order is antiferromagnetic, in a commensurate, noncollinear pattern, by neutron scattering, on a single crystal, at low temperature (quoted by Wu et al., arXiv:2006.14754, 2020).", "The measured Néel temperature is about 0.9 K, by neutron scattering, on a single crystal (quoted by Wu et al., arXiv:2006.14754, 2020).", "A real order can be non-collinear, or repeat over a longer distance than any of the few arrangements that are calculated."], "ground_state": {"method": "r²SCAN", "program": "dft", "energy_above_hull_meV_per_atom": 0, "magnetic_order": "ferromagnetic", "kind_of_order_is_decided_in_this_method": false}, "notes_on_the_results": {"notes": ["Because of the f moments of Yb, none of the figures below is given as a value.", "They are fitted to E = −Σ J e·e over pairs of unit vectors, so a positive J favours parallel spins. There are 16 couplings, out to 6.7 Å, which take in those of longer bonds. Of the couplings, 9 are too small to tell from none, and taken as none. The fit has no separate term for 6 bonds within that reach, the shortest at 5.86 Å, so their couplings are either missing or taken in by others. The model lacks a coupling between spins two steps apart along a row of neighbours, at 6.7 Å, which no order in a merely doubled cell can show. The fit misses the energies by 0.02 meV per spin, where those energies span 0.74 meV per spin. With only 7 of the couplings it misses by 0.03, so the others may be standing in for something else, and the results are rough. The spins are Yb1 1.0 and Yb2 1.0 μB, by the orders' net moments. Spin–orbit coupling is left out, and the functional describes the f moments of Yb badly, so what follows may be far from the truth.", "The chief couplings in meV, each with the first atom's number of such neighbours: Yb1–Yb1 −0.05 (2 at 3.35 Å), +0.52 (2 at 3.46 Å); Yb2–Yb2 −0.12 (2 at 3.44 Å); Yb1–Yb2 +0.06 (2 at 3.84 Å), +0.11 (2 at 3.99 Å), +0.05 (1 at 5.66 Å), +0.02 (2 at 6.74 Å).", "All of one atom's couplings add up to: Yb1 +1.37, Yb2 +0.18 meV.", "Cooled in UppASD, the model ends in a spiral with a period of about 47 Å, 0.02 meV per spin below this order. That gain is 5.4% of the cooled state's energy. In that state the Yb2–Yb2 pairs at 3.44 Å that are parallel in this order have a mean cosine of −0.38, and the Yb1–Yb2 pairs at 3.84 Å that are parallel in this order have a mean cosine of +0.57. The gain is under twice what the fit misses its own energies by, so it doesn't show which state is really lower.", "In a classical Monte Carlo (UppASD) the cooled state orders at 1.6 K, against 4.2 K in mean field. That state isn't the collinear order that was calculated. The Curie–Weiss temperature is +3.0 K for these classical spins.", "The remaining notes are on the crystal's structure and ground state.", "The magnetic order is undecided, since the lowest states are too close to rank with confidence."]}, "run_times": {"this_property": ["r²SCAN single point, 24 runs (spin-polarised): from 25 s (28 atoms, 60 k-points) to 76 s (56 atoms, 24 k-points) on 16 vCPUs (AMD EPYC), summing to 17 min.", "UppASD, classical Heisenberg Monte Carlo temperature scan with the model's ground state (8 spins and 40 couplings per cell, supercells of some thousands of spins): 40 s on 16 vCPUs (AMD EPYC).", "Together these used 4.8 vCPU-hours."]}}